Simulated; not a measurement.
{"formula": "Sr3Pd2Sb4", "space_group": "C2/m", "property": "surface energy and work function", "of": {"face": "(0 0 1)", "termination": "Sb, with Sr at 0.36 Å beneath it as cut"}, "method": {"name": "r²SCAN+rVV10 on a slab", "program": "dft", "known_error": "In our r²SCAN tests, work functions were 0.2 eV too low on average and up to 0.7 (37 faces of 16 crystals), and five elements' mean surface energies within 21% of measurement; compounds' are untested."}, "notes": ["The surface stress is rough: in our test on one face of a metal, it went from 0.8 to 1.9 N/m with the mesh and the thickness.", "The cut breaks 13.9 Sr–Sb (3.51 Å), 7.0 Sr–Pd (3.32 Å) and 3.5 Sb–Sb (2.88 Å) bonds per nm², for the two new faces together.", "The slab is bare and stoichiometric. A learned potential (PET-OMat) chose its cut and starting positions, from which r²SCAN+rVV10 relaxed it. A reconstruction may have been missed, and no other thickness was tried.", "The values leave out spin–orbit coupling."], "structure": {"cell": {"a": 12.016, "b": 4.776, "c": 9.052, "beta": 100.66}, "sites": [["Sr", "2a", 0, 0, 0], ["Sr", "4i", 0.3417, 0, 0.3402], ["Pd", "4i", 0.3943, 0, 0.7138], ["Sb", "4i", 0.0641, 0, 0.3801], ["Sb", "4i", 0.2816, 0, 0.9296]], "relaxed_in": "r²SCAN+rVV10", "starting_structure": "a calculated one from the Alexandria database", "slab": {"atoms": 18, "thickness_A": 17.8, "surface_cell": {"a": 4.78, "b": 6.47, "gamma": 111.7}}}, "values": {"surface_energy_J_per_m2": 0.76, "work_function_eV": 4.15, "tensile_surface_stress_averaged_over_directions_N_per_m": 0.8, "outer_atoms_move_out_from_slab_middle_A": {"Sb": 0.03}}, "ground_state": {"method": "r²SCAN+rVV10", "program": "dft", "energy_above_hull_meV_per_atom": 36, "magnetic_order": "none"}, "run_times": {"this_property": ["The learned potential PET-OMat, first guess at the structure, which DFT may not use (9 atoms): 10 s on 4 vCPUs (AMD EPYC).", "The learned potential PET-OMat, screening and relaxations of candidate slabs, 4 runs (at most 112 atoms): from 31 s (1 face) to 3.0 min (15 faces) on 16 vCPUs, summing to 5.2 min.", "r²SCAN+rVV10 relaxation in a fixed cell, 5 runs (cell with vacuum): from 25 s (18 atoms, 64 k-points, 5 steps) to 3.2 min (54 atoms, 16 k-points, 6 steps) on 16 vCPUs, summing to 8.6 min.", "r²SCAN+rVV10 single point, 9 runs: from 34 s (9 atoms, 1,152 k-points) to 3.3 min (54 atoms, 36 k-points, cell with vacuum) on 16 vCPUs, summing to 12 min.", "Together these used 6.9 vCPU-hours.", "These runs were for 5 cuts of its faces together."]}}